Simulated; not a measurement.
{"material": "amorphous Ta₀.₅Ti₀.₅O₁.₆₄N₀.₄₁ on GaN", "family": "amorphous insulators on GaN and silicon carbide", "design": {"channel": "GaN", "host": "Ti", "guest": "Ta", "share": 0.5, "nitrogen": 0.2}, "what": "one cell of amorphous Ta₀.₅Ti₀.₅O₁.₆₄N₀.₄₁", "formula": "Ta17Ti17N15O54", "method": "Quenched from the melt with the learned potential PET-MAD, which also gave the vibrations, and relaxed with its cell in r²SCAN (our DFT code). The gap with vibrations is from one snapshot, so its difference from the gap at rest is noisy. A gap is at Γ. It passes over one filled level for every 20 anions, and up to as many empty ones that are spread over fewer than ten atoms. The optical permittivity is from r²SCAN in VASP.", "check_against_measurements": {"summary": "Barriers for holes were compared with 18 photoemission values from three groups, mostly of simple oxides on GaN. A change of insulator within one group's values was 0.63 eV off, against 1.03 eV for predicting no change, but among the metal oxides alone it was hardly better than predicting no change. Barriers for electrons failed the same check (1.6 eV off, no better than no change), and oxynitrides, the interface's own dipole and the other properties are unchecked.", "properties": {"barrier for holes": {"bar": "missed, with an error in a change of 0.63 eV, where 0.5 was allowed and predicting no change gives 1.03", "least_change_taken_as_resolved": "0.65 eV"}}, "failed": {"barrier for electrons": "an error in a change of 1.63 eV, against a bar of 0.50 and 1.60 for predicting no change"}}, "known_limit": "Against 12 measured cases on GaN and SiC, ten of this method's conduction edges were within about 0.8 eV, as often high as low. MgO's was about 3 eV too low, and that of an oxide of Al and Ti 1.5 eV too high. So a change in the barrier for electrons between insulators was no better than predicting none.", "caveats": ["By our own rule, a cell is partly crystallised if its cations' strongest Bragg peak is over half a perfect crystal's. Glassy ones have 0.15 to 0.4 of it, and some lie between.", "The hybrid's gaps of these glasses can miss those of real films by about 2 eV either way. Silica's is 9.9 eV against a measured 8.9 (Afanas'ev and Stesmans, 2000), and MgO's barriers on GaN are 2.3 eV for holes and 0.1 for electrons, against a measured 1.2 and 2.8 (Supardan and colleagues, 2019)."], "quench_ps": 13.8, "partly_crystallised": false, "density_g_cm3": 6.09, "optical_permittivity_zz": 5.552, "gap_ev": {"r2scan": 2.767, "hse06": 3.734, "dielectric_dependent_pbe0": 3.908, "dielectric_dependent_pbe0_with_vibrations": 3.643}, "cations": {"Ta": {"anions_around": 5.824, "median_bond_angstrom": 2.001}, "Ti": {"anions_around": 5.529, "median_bond_angstrom": 1.95}}, "largest_force_left_ev_angstrom": 0.034, "structure_from_learned_potential": {"lattice_angstrom": [[11.157, 0.0, 0.0], [0.0, 11.157, 0.0], [0.0, 0.0, 11.157]], "sites_fractional": [["O", 0.1827, 0.7406, 0.7537], ["O", 0.0417, 0.98, 0.7385], ["O", 0.6045, 0.5284, 0.446], ["O", 0.6258, 0.869, 0.8503], ["Ti", 0.2566, 0.9498, 0.0305], ["Ti", 0.9665, 0.8812, 0.008], ["N", 0.3783, 0.5001, 0.4309], ["Ti", 0.4389, 0.6155, 0.0922], ["O", 0.0322, 0.9565, 0.329], ["N", 0.9951, 0.0544, 0.0778], ["Ta", 0.0425, 0.1884, 0.9529], ["O", 0.2432, 0.3936, 0.2387], ["Ti", 0.8977, 0.5174, 0.3229], ["O", 0.4376, 0.0009, 0.0056], ["N", 0.625, 0.548, 0.6994], ["Ta", 0.2106, 0.3574, 0.7036], ["Ta", 0.3165, 0.7869, 0.6582], ["Ti", 0.5276, 0.1139, 0.3873], ["N", 0.3039, 0.218, 0.7499], ["Ta", 0.5563, 0.9725, 0.6981], ["O", 0.9823, 0.6343, 0.6875], ["Ti", 0.0792, 0.6124, 0.8408], ["O", 0.225, 0.0384, 0.1732], ["Ta", 0.7952, 0.8683, 0.7975], ["O", 0.4956, 0.0643, 0.2389], ["O", 0.2144, 0.3367, 0.5218], ["O", 0.7251, 0.0038, 0.7054], ["O", 0.9385, 0.6439, 0.4314], ["N", 0.8241, 0.9621, 0.9434], ["N", 0.7819, 0.3959, 0.3092], ["O", 0.3627, 0.6577, 0.2325], ["N", 0.438, 0.8473, 0.7624], ["N", 0.1879, 0.0481, 0.9159], ["Ta", 0.0742, 0.079, 0.2347], ["N", 0.1289, 0.7153, 0.2997], ["O", 0.5454, 0.5158, 0.1627], ["O", 0.1692, 0.5877, 0.5111], ["O", 0.1054, 0.1453, 0.5883], ["O", 0.0958, 0.2109, 0.3423], ["N", 0.6519, 0.1787, 0.0469], ["Ti", 0.4713, 0.281, 0.7471], ["Ti", 0.5006, 0.8344, 0.9716], ["Ta", 0.5082, 0.4954, 0.5847], ["Ta", 0.7736, 0.2248, 0.3539], ["O", 0.8732, 0.2245, 0.4909], ["O", 0.5147, 0.1191, 0.7607], ["O", 0.5125, 0.6671, 0.917], ["Ti", 0.5692, 0.7, 0.7613], ["O", 0.6315, 0.8105, 0.6115], ["Ta", 0.1894, 0.0784, 0.7372], ["Ti", 0.0264, 0.8296, 0.6861], ["O", 0.0867, 0.236, 0.7964], ["O", 0.8665, 0.1611, 0.2305], ["O", 0.9365, 0.5129, 0.8642], ["O", 0.1763, 0.4859, 0.8086], ["O", 0.9708, 0.5358, 0.1808], ["O", 0.2735, 0.9598, 0.6524], ["O", 0.7403, 0.9636, 0.1723], ["Ti", 0.0591, 0.698, 0.1432], ["Ta", 0.8033, 0.5325, 0.7305], ["O", 0.0081, 0.4256, 0.4096], ["O", 0.3939, 0.2105, 0.4082], ["O", 0.3536, 0.7943, 0.0226], ["Ta", 0.8047, 0.0855, 0.0645], ["O", 0.0412, 0.3872, 0.631], ["O", 0.839, 0.497, 0.5765], ["O", 0.6044, 0.2563, 0.3435], ["O", 0.3752, 0.2494, 0.078], ["Ta", 0.277, 0.6542, 0.3831], ["Ti", 0.4928, 0.1324, 0.0891], ["O", 0.8724, 0.8448, 0.6402], ["O", 0.962, 0.7933, 0.8568], ["O", 0.7899, 0.4375, 0.0323], ["O", 0.8336, 0.8434, 0.3814], ["O", 0.5277, 0.0053, 0.5305], ["O", 0.7026, 0.065, 0.4102], ["Ti", 0.6476, 0.4998, 0.2936], ["O", 0.333, 0.7769, 0.4798], ["N", 0.8718, 0.2187, 0.9512], ["Ta", 0.037, 0.2663, 0.4995], ["N", 0.6069, 0.8272, 0.3475], ["Ti", 0.0099, 0.7982, 0.3954], ["O", 0.7691, 0.3751, 0.7866], ["O", 0.089, 0.8234, 0.5311], ["O", 0.7524, 0.6963, 0.8005], ["O", 0.5958, 0.7782, 0.1006], ["O", 0.426, 0.6478, 0.6516], ["Ti", 0.2651, 0.3689, 0.0802], ["Ta", 0.693, 0.8927, 0.4694], ["Ti", 0.9761, 0.4668, 0.0233], ["Ta", 0.7207, 0.3195, 0.9409], ["O", 0.128, 0.8371, 0.0564], ["Ta", 0.3114, 0.3545, 0.3878], ["O", 0.3378, 0.5046, 0.0312], ["O", 0.7519, 0.6247, 0.2661], ["N", 0.0884, 0.594, 0.0059], ["O", 0.5529, 0.3339, 0.8774], ["O", 0.5472, 0.3284, 0.6058], ["Ta", 0.7226, 0.8029, 0.2201], ["O", 0.3692, 0.4264, 0.6894], ["Ti", 0.0164, 0.5449, 0.549], ["N", 0.9117, 0.7819, 0.1329], ["N", 0.0967, 0.328, 0.0373]]}, "structure_after_r2scan": {"lattice_angstrom": [[11.059, 0.298, -0.357], [0.298, 11.088, 0.249], [-0.357, 0.249, 11.063]], "sites_fractional": [["O", 0.1705, 0.7225, 0.774], ["O", 0.0187, 0.9952, 0.7846], ["O", 0.5611, 0.5197, 0.427], ["O", 0.6126, 0.8773, 0.8359], ["Ti", 0.266, 0.9374, 0.0476], ["Ti", 0.9734, 0.8789, 0.9951], ["N", 0.3239, 0.5209, 0.4391], ["Ti", 0.4614, 0.6267, 0.0682], ["O", 0.0502, 0.9545, 0.348], ["N", 0.9935, 0.0421, 0.0758], ["Ta", 0.0312, 0.1808, 0.9539], ["O", 0.2258, 0.4363, 0.205], ["Ti", 0.9056, 0.519, 0.3168], ["O", 0.4567, 0.01, 0.0184], ["N", 0.6179, 0.5655, 0.67], ["Ta", 0.2063, 0.3521, 0.7098], ["Ta", 0.2916, 0.7693, 0.6451], ["Ti", 0.5055, 0.1691, 0.3826], ["N", 0.3092, 0.1963, 0.7439], ["Ta", 0.5367, 0.9836, 0.6692], ["O", 0.9594, 0.6276, 0.6899], ["Ti", 0.0903, 0.5798, 0.8266], ["O", 0.2281, 0.0163, 0.1908], ["Ta", 0.7847, 0.8682, 0.7822], ["O", 0.4897, 0.1043, 0.239], ["O", 0.2206, 0.3079, 0.5308], ["O", 0.7155, 0.0085, 0.6641], ["O", 0.9618, 0.6371, 0.432], ["N", 0.8091, 0.9548, 0.9345], ["N", 0.8064, 0.3894, 0.3099], ["O", 0.3964, 0.6829, 0.2156], ["N", 0.4265, 0.854, 0.7079], ["N", 0.1975, 0.0494, 0.938], ["Ta", 0.0771, 0.0729, 0.2388], ["N", 0.143, 0.712, 0.2996], ["O", 0.5667, 0.5125, 0.1541], ["O", 0.1584, 0.5278, 0.6504], ["O", 0.1032, 0.1151, 0.5911], ["O", 0.1095, 0.2098, 0.3353], ["N", 0.6566, 0.1899, 0.0634], ["Ti", 0.4745, 0.2683, 0.7449], ["Ti", 0.527, 0.8555, 0.9808], ["Ta", 0.4902, 0.4912, 0.581], ["Ta", 0.7797, 0.2185, 0.3435], ["O", 0.8837, 0.2107, 0.4818], ["O", 0.5322, 0.1078, 0.7751], ["O", 0.5283, 0.6774, 0.9117], ["Ti", 0.5568, 0.7107, 0.7488], ["O", 0.6381, 0.8243, 0.6164], ["Ta", 0.1878, 0.0791, 0.7611], ["Ti", 0.0409, 0.853, 0.7125], ["O", 0.0885, 0.2291, 0.7992], ["O", 0.8787, 0.1479, 0.2304], ["O", 0.9421, 0.4897, 0.8549], ["O", 0.1968, 0.4307, 0.8621], ["O", 0.974, 0.5374, 0.1776], ["O", 0.2088, 0.9241, 0.6936], ["O", 0.7429, 0.957, 0.175], ["Ti", 0.0724, 0.6852, 0.1336], ["Ta", 0.7967, 0.5361, 0.7213], ["O", 0.0538, 0.4285, 0.4047], ["O", 0.3735, 0.2724, 0.3662], ["O", 0.3762, 0.8049, 0.0059], ["Ta", 0.8014, 0.0715, 0.0635], ["O", 0.0299, 0.3574, 0.6274], ["O", 0.8376, 0.4899, 0.5686], ["O", 0.6115, 0.2907, 0.3373], ["O", 0.3605, 0.2751, 0.0546], ["Ta", 0.3093, 0.6772, 0.3516], ["Ti", 0.4894, 0.1577, 0.081], ["O", 0.8814, 0.8621, 0.6269], ["O", 0.9531, 0.7919, 0.8469], ["O", 0.793, 0.4389, 0.0309], ["O", 0.8558, 0.847, 0.3847], ["O", 0.4846, 0.062, 0.52], ["O", 0.7, 0.0748, 0.4175], ["Ti", 0.6461, 0.4775, 0.299], ["O", 0.3353, 0.7837, 0.4757], ["N", 0.857, 0.2077, 0.9381], ["Ta", 0.0505, 0.2468, 0.4976], ["N", 0.629, 0.8432, 0.3742], ["Ti", 0.0308, 0.7896, 0.4047], ["O", 0.7508, 0.3875, 0.7865], ["O", 0.1097, 0.7916, 0.5506], ["O", 0.7486, 0.6958, 0.7958], ["O", 0.6058, 0.7772, 0.1125], ["O", 0.4028, 0.6321, 0.6708], ["Ti", 0.2497, 0.4035, 0.0422], ["Ta", 0.7347, 0.9127, 0.4933], ["Ti", 0.9702, 0.4585, 0.0232], ["Ta", 0.7184, 0.3223, 0.9441], ["O", 0.1416, 0.8232, 0.0471], ["Ta", 0.243, 0.39, 0.3718], ["O", 0.3502, 0.5314, 0.0194], ["O", 0.7541, 0.6191, 0.2877], ["N", 0.0944, 0.5755, 0.9995], ["O", 0.545, 0.327, 0.8789], ["O", 0.5473, 0.3267, 0.604], ["Ta", 0.7253, 0.8, 0.2519], ["O", 0.3689, 0.4116, 0.6933], ["Ti", 0.0067, 0.5296, 0.5669], ["N", 0.9299, 0.7774, 0.1196], ["N", 0.0782, 0.3137, 0.0429]]}, "run_times": ["r²SCAN and HSE06 on the channel's crystal in our DFT code (4 atoms): 11 s on 16 vCPUs (Intel Xeon).", "melt, quench and vibrations of the glass with PET-MAD, 6 runs (103 atoms): 1,838 to 2,485 s each on 4 vCPUs (AMD EPYC).", "r²SCAN relaxation of the glass in our DFT code, 6 runs (103 atoms): 249 to 842 s each on 16 vCPUs (AMD EPYC, Intel Xeon).", "levels of the glass in our DFT code, once with HSE06 and twice with dielectric-dependent PBE0, 6 runs (103 atoms): 284 to 391 s each on 16 vCPUs (AMD EPYC, Intel Xeon).", "melt and quench of the insulator on the channel with PET-MAD, 10 runs (286 atoms): 745 to 3,928 s each on 16 vCPUs (AMD EPYC, Intel Xeon).", "r²SCAN relaxation of the stack in our DFT code, 10 runs (376 atoms): 342 to 1,274 s each on 16 vCPUs (AMD EPYC, Intel Xeon)."]}